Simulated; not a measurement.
{"formula": "Zn3Te2Se", "space_group": "Cc", "property": "point defect", "of": {"defect": "Te vacancy", "site": ["Te", "4a", 0.3854, 0.253, 0.6371]}, "method": {"name": "r²SCAN+rVV10 supercell at one k-point, searched from several starting structures in PBEsol, corrected for its size, and set against HSE06's band edges", "program": "VASP 6.6.1, with our DFT code for the band edges and the permittivity, and pydefect 0.10.1 for the correction", "known_error": "Seven anion vacancies' levels were 0.6 eV from measured ones on average; formation energies were 0.5 eV off for Schottky and Frenkel pairs, nearly all in halides, and a like calculation of neutral oxygen vacancies was 0.8 eV off."}, "notes": ["The remaining notes are on the crystal's structure and ground state.", "The gap in r²SCAN+rVV10 is typically 20 to 30% too narrow, by our tests.", "With spin–orbit coupling a gap in r²SCAN+rVV10 is usually too narrow, so it needn't be nearer the real one than the gap without."], "caution": "Some of these results are doubtful; see the notes after them.", "structure": {"cell": {"a": 7.269, "b": 12.589, "c": 7.265, "beta": 109.43}, "sites": [["Zn", "4a", 0, 0.0751, 0], ["Zn", "4a", 0.0044, 0.2396, 0.5187], ["Zn", "4a", 0.0268, 0.4165, 0.0199], ["Te", "4a", 0.3847, 0.0846, 0.1374], ["Te", "4a", 0.3854, 0.253, 0.6371], ["Se", "4a", 0.3853, 0.42, 0.1382]], "relaxed_in": "r²SCAN+rVV10", "starting_structure": "a calculated one from the Alexandria database"}, "values": {"host_band_gap_eV": 2.23, "stable_charges": [2, 0], "further_charges_may_be_stable": true, "transition_levels": [{"charges": "+2/0", "above_valence_band_eV": 0.89, "below_conduction_band_eV": 1.34}], "formation_energy_with_fermi_level_at_valence_band_top_eV": {"+2": 0.56, "+1": 1.92, "0": 2.33}, "formation_energy_with_fermi_level_in_mid_gap_eV": 2.33, "growth_for_these_energies": {"favours_the_defect": "most", "chemical_potentials_from_elements_at_0_K_eV": {"Te": -1.07}, "in_equilibrium_with": ["the phases into which the crystal would decompose, in its place", "elemental Zn", "solid ZnTe from the Materials Project"]}, "opposite_growth": {"chemical_potentials_from_elements_at_0_K_eV": {"Te": 0.0}, "in_equilibrium_with": ["the phases into which the crystal would decompose, in its place", "elemental Te"], "adds_to_formation_energy_eV": 1.07}, "capture_of_a_carrier": {"charge_before": 1, "captures": "hole", "zero_phonon_line_eV": 1.37, "relaxation_energy_eV": 1.11, "mean_phonon_energy_meV": 12, "huang_rhys_factor": 95.7, "classical_barrier_to_nonradiative_capture_eV": 0.01, "emission_peak_if_radiative_eV": null, "emission_width_at_300_K_eV": null}}, "ground_state": {"method": "r²SCAN+rVV10", "program": "our DFT code", "energy_above_hull_meV_per_atom": 13, "magnetic_order": "none"}, "notes_on_the_results": {"notes": ["Charges from +2 to 0 were calculated, in a supercell of 48 atoms whose images lie 11.1 Å apart. There, at one mean-value k-point, away from Γ, VASP relaxed eight defect structures with PBEsol, and then, with r²SCAN+rVV10, the best at each charge that the defect held. A relaxation stops, often at its first step in the second functional, once it is predicted to gain under 4 meV more in the first or 8 meV in the second, and that gain is counted. One that runs out of steps may have up to 50 meV left. The size correction (after Kumagai and Oba) uses a static permittivity of 10.1 to 10.2 by axis. Of two sites it is on the one that is lowest at a charge of +2, by 0.01 eV in PBEsol. Its other charges were started only there, and on another site its levels may differ.", "Aligned by the mean electrostatic potential, HSE06's valence-band top lies 0.27 eV below r²SCAN+rVV10's, and its conduction-band bottom 0.24 eV above r²SCAN+rVV10's, whose gap is 1.72 eV with the supercell's settings. These values leave out spin–orbit coupling, which narrows the ground state's gap by 0.21 eV. Unless it is said below, a deep level stays put while those edges move, so its depth changes by that edge's shift.", "The level (+2/0) takes more than one electron at once (negative U), and there the charge +1 lies 0.48 eV higher.", "At a charge of +2, its 4 nearest Zn (at first 2.62 Å away) move about 0.55 Å outwards. At a charge of 0, its 4 nearest Zn (at first 2.62 Å away) move by up to 0.5 Å outwards and 0.8 Å inwards.", "These energies put the crystal 13 meV per atom above its competing phases of other formulas, which is within the functional's error, so it is taken as level with them, which narrows the chemical potentials' range or fixes them.", "At a charge of +1 the defect can capture a hole from the valence-band top, which frees 1.37 eV. The atoms then move, by 9.8 amu^½ Å in mass-weighted distance, and give 1.11 eV to phonons, so the emission peaks at 0.25 eV. Of that relaxation, 0.08 eV is the correction for the cell's size, mostly for the ions' polarisation beyond it. The motion and its forces are only those within the cell. By the forces that set off that motion, the phonons' mean energy is 12 meV, and so the Huang–Rhys factor is 96. That makes the band 0.27 eV wide at half its height in the cold, and 0.57 eV at 300 K. The two states' parabolas cross 0.01 eV up, which is the classical barrier to capture without light. Any error in HSE06's gap passes into these energies. This capture is at the level (+2/+1), 1.37 eV above the valence-band top and 0.86 eV below the conduction-band bottom. That isn't among the levels above, since the state at a charge of +1 misses being stable by 0.48 eV where it comes nearest. In that state, with one unpaired electron and 46% of the atoms' spin on two Zn, its 4 nearest Zn (at first 2.62 Å away) move by up to 0.5 Å outwards and 0.2 Å inwards. Stiff modes rule the phonons' mean energy, so the Huang–Rhys factor is a lower bound. By these energies so much of what the capture frees goes to phonons that it would hardly give light, so its peak and width are only for information. In our tests in GaN, this method's emission peaks were 0.15 to 0.9 eV too low.", "No run was made at a negative charge, since the search stops where PBEsol shows no level of the defect's own for more electrons, so such a state isn't ruled out.", "With the Fermi level at the conduction-band bottom, Se on Te's site and a distant vacancy of Se together cost 1.3 eV less, so there this vacancy may turn into such a pair. A separate search, for the crystal's doping limits, found this defect lower, with a formation energy at the valence-band top of 4.18 eV at a charge of −1, 5.44 eV at −2 and 8.11 eV at −3, though perhaps on another site. So a stable charge or a level may be missing or wrong here."]}, "run_times": {"this_property": ["Our DFT code, r²SCAN single point, 2 runs (12 atoms): 22 s (5×5×5 k-mesh) and 29 s (36 k-points) on 4 vCPUs.", "Our DFT code, r²SCAN single point with band energies, 2 runs (12 atoms, 36 k-points): 11 s (bands at 83 k-points) and 11 s (bands at 19 k-points) on 16 vCPUs (AMD EPYC).", "Our DFT code, r²SCAN single point with band energies (12 atoms, 4×4×4 k-mesh, bands at 4 k-points): 25 s on 4 vCPUs (AMD EPYC).", "Our DFT code, HSE06 single point with band energies (12 atoms, 36 k-points, bands at 2 k-points): 2.5 min on 16 vCPUs (AMD EPYC).", "Our DFT code, r²SCAN DFPT Γ-point phonons, permittivity and Born charges with their ground state (12 atoms, 60 k-points, 5×5×5 k-mesh for the density and further k-points of its own for the field's response): 3.7 min on 16 vCPUs (AMD EPYC).", "pydefect, finite-size charge corrections, 9 runs: 2 to 3 s each on 4 vCPUs, summing to 19 s.", "Its runs, timed or not, include those on the perfect crystal, and any on an element, but not those behind its hull of competing phases."]}}